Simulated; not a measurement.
{"formula": "KInPuCl5", "space_group": "P-1", "property": "magnetic ground state among collinear orders", "method": {"name": "r²SCAN+U (U = 1 eV on Pu)", "program": "dft", "known_error": "Our tests don't give its error for the magnetic order of a compound of Np or Pu, and it can choose the wrong order, or give one to a crystal that really has none."}, "notes": ["The moments are spins alone, and a site's is that within a sphere whose radius is about 0.4 of its atom's shortest bond.", "A label such as Pu1 counts that element's sites, in the structure's order.", "The values with spin–orbit coupling rest on a further run, with no atom moved and the spins started along c. All the others leave it out. A small change in an actinide's spin doesn't show that the coupling matters little.", "The moments on plutonium are the spins alone, without the orbital moment, which opposes the spin and is usually as large or larger. The real moments on plutonium, and their order, may be quite different, or they may vanish. With five 5f electrons plutonium's real moment is about 1 μB at most, and with six it is zero, so a larger spin here doesn't mean a larger real moment.", "With spin–orbit coupling a gap in r²SCAN+U is usually too narrow, so it needn't be nearer the real one than the gap without."], "caution": "Some of these results are doubtful; see the notes after them.", "structure": {"cell": {"a": 7.384, "b": 7.909, "c": 10.812, "alpha": 111.65, "beta": 90.01, "gamma": 111.13}, "sites": [["K", "2i", 0.3078, 0.6675, 0.1615], ["In", "2i", 0.3232, 0.6377, 0.6772], ["Pu", "1a", 0, 0, 0], ["Pu", "1b", 0, 0, 0.5], ["Cl", "2i", 0.0879, 0.677, 0.4254], ["Cl", "2i", 0.1071, 0.6853, 0.912], ["Cl", "2i", 0.1043, 0.0265, 0.2576], ["Cl", "2i", 0.3705, 0.2578, 0.0296], ["Cl", "2i", 0.37, 0.2624, 0.6174]], "relaxed_in": "r²SCAN+U (U = 1 eV on Pu)", "starting_structure": "a calculated one from the Alexandria database"}, "values": {"magnetic_order": "ferromagnetic", "kind_of_order_is_decided_in_this_method": false, "net_moment_μB_per_formula_unit": 5.0, "magnetisation_T": 0.22, "site_moments_μB": {"Pu1": 4.71, "Pu2": 4.71}, "with_spin_orbit": {"sizes_of_spin_moments_μB": {"Pu": 4.55}, "net_spin_moment_μB_per_formula_unit": 4.86}, "without_it_on_the_same_k_points": {"sizes_of_spin_moments_μB": {"Pu": 4.71}, "net_spin_moment_μB_per_formula_unit": 5.0}, "list_of_orders": [{"order": "spins opposed in none of the Pu1–Pu2 pairs at 5.41 Å, all of the Pu1–Pu1 pairs at 7.38 Å and all of the Pu1–Pu2 pairs at 7.76 Å", "energy_meV_per_magnetic_atom": 0.0}, {"order": "spins opposed in none of the Pu1–Pu2 pairs at 5.41 Å, none of the Pu1–Pu1 pairs at 7.38 Å and all of the Pu1–Pu2 pairs at 7.76 Å", "energy_meV_per_magnetic_atom": 0.0}, {"order": "parallel spins", "energy_meV_per_magnetic_atom": 0}, {"order": "spins opposed in all of the Pu1–Pu2 pairs at 5.41 Å, all of the Pu1–Pu1 pairs at 7.38 Å and none of the Pu1–Pu2 pairs at 7.76 Å", "energy_meV_per_magnetic_atom": 1.7}]}, "ground_state": {"method": "r²SCAN+U", "program": "dft", "energy_above_hull_meV_per_atom": 47}, "notes_on_the_results": {"notes": ["By their coarse meshes of k-points, the list's energies can be several meV off.", "The magnetic order is undecided, since the lowest states are too close to rank with confidence. One of them has opposed spins and no net moment, and the values are for another. The pairs that Cl bridges at over 140° are Pu–Cl–Pu at 5.41 Å (150°).", "This is the lowest state found from ten collinear starts. The list's distances and energies, per Pu, are from rougher runs with fewer k-points, on the structure relaxed from parallel spins. With the full k-points, and relaxed only where that promised a gain, the best other state lies within 0.1 meV per Pu of it. In the rougher runs, an opposed order at +1.8 meV per Pu has a gap in r²SCAN+U that is 0.07 eV wider than parallel spins'. The list leaves out further states, from 0.0 up.", "The electrons with a U may settle in several states, and this is the lowest that a search found in this cell."]}}